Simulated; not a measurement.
{"formula": "Sc4Ir3Ga", "space_group": "P4/mmm", "property": "optical response and colour of a metal", "method": {"name": "r²SCAN", "program": "dft", "known_error": "In our tests on 21 metals, its reflectance near 633 nm missed the measured one by 4 percentage points in the median, but by 19 to 28 in copper, TiN and AuAl₂, and in an earlier test by 38 in VN."}, "notes": ["The spectrum is that of independent particles, without local fields or spin–orbit coupling. The free electrons' damping isn't calculated, but taken as 0.1 eV. The transitions between bands are smeared by 0.1 eV, and their lifetimes, which would smooth peaks and dips, are left out.", "A reflectance is a flat surface's at normal incidence, and the colour is that of its mirror reflection in daylight. They and ε are means over polarisations. The film is free-standing and has that mean ε, and the sunlight is AM1.5G. The sphere is far smaller than the wavelength, and a value for a range is a mean over photon energy. The dip is the lowest clear local minimum from 390 to 750 nm, and its place is only rough.", "These are the figures of the magnetic order that is given, and can change much with that order. The plasma energy and colour can be far off if the moments are false.", "The lowest plasmon is taken as the first energy at which ε₁ rises through zero with an ε₂ under 2, or under 5 if that zero is sharp. The strongest peak of energy loss can lie far higher. Over 8 eV ε₁ often grazes zero, so the plasmon can be many eV wide, and another zero could have counted. Its energy hasn't been tested against measurement."], "caution": "The crystal's structure or ground state is in some doubt; see the notes after the results.", "values": {"unscreened_plasma_energy_of_free_electrons_eV": 3.99, "least_unscreened_plasma_energy_over_polarisations_eV": 3.52, "polarisation_of_plasmon_and_onset": "across c", "lowest_plasmon_eV": 13.38, "interband_onset_eV": null, "reflectance_percent": {"450 nm": 32, "550 nm": 43, "633 nm": 57, "650 nm": 60}, "permittivity_at_633_nm": {"ε1": -5.8, "ε2": 11}, "dip_in_reflectance": {"wavelength_nm": 470, "reflectance_percent": 31}, "interband_ε2": {"0.5 eV": 48, "0.75 eV": 65, "1 eV": 50, "1.25 eV": 37, "1.5 eV": 21, "2 eV": 10, "3 eV": 9.2, "5 eV": 16}, "plasmonic_quality_−ε1/ε2_at_633_nm": 0.52, "colour_CIELAB": {"L*": 73, "a*": 8, "b*": 15, "C*": 17}, "sunlight_absorbed_by_an_opaque_piece_percent": 42, "daylight_through_a_10_nm_film_percent": 42, "width_of_hyperbolic_range_eV": 0.0, "absorption_of_a_small_sphere_in_water_um2_per_um3": {"400 to 700 nm": 20, "700 to 1350 nm": 4.7}, "mean_interband_ε2_from_800_to_2500_nm": 46}, "structure": {"cell": {"a": 4.602, "c": 6.436}, "sites": [["Sc", "4i", 0, 0.5, 0.2455], ["Ir", "1a", 0, 0, 0], ["Ir", "1b", 0, 0, 0.5], ["Ir", "1c", 0.5, 0.5, 0], ["Ga", "1d", 0.5, 0.5, 0.5]], "relaxed_in": "r²SCAN", "starting_structure": "a calculated one from the Alexandria database"}, "ground_state": {"method": "r²SCAN", "program": "dft", "energy_above_hull_meV_per_atom": 27, "magnetic_order": "ferromagnetic", "kind_of_order_is_decided_in_this_method": false}, "notes_on_the_results": {"notes": ["The free electrons' plasma energy is 3.99 eV (4.2 across c and 3.5 along c). The plasmon is given for light polarised across c, where the crystal conducts best. That polarisation's ε₁ first rises through zero at 2.31 eV, but with an ε₂ of 8.0 that is too damped to count as a plasmon. The lowest zero that is sharp, or has little loss, is the plasmon at 13.38 eV.", "Up to 8 eV, the mean ε₂ of the transitions between bands has local peaks of 65 at 0.8 eV and 18 at 4.7 eV. For light polarised across c, the ε₂ of the transitions between bands is already over 1 at 0.3 eV, the lowest energy that is looked at, so no onset is given. A clear window, in which it stays under 1 just above the plasmon, is looked for only where the plasmon lies under 5 eV.", "At 633 nm, depending on the polarisation, it reflects 56% across c and 60% along c, a contrast of 4 points.", "Between 0.5 and 5 eV, a small sphere of it in water absorbs with its most prominent peak at 2.28 eV, where its cross-section for each volume is 25 μm² per μm³ and ε is −0.37 + 8.1i for the polarisation that absorbs most. By 5 eV that cross-section has risen further, to 32. The sphere's plasmon needs ε₁ near −3.5 and a small ε₂.", "From 0.52 eV to 0.75 eV, ε₁ is negative for one polarisation and positive for another, and that is the widest of several such stretches. But to count as hyperbolic it has to be larger in size than ε₂ in both, and no such range is 0.05 eV wide. Within that stretch it comes nearest at 0.56 eV, where ε is −8.7 + 63i across c and 8.8 + 55i along c.", "The remaining notes are on the crystal's structure and ground state.", "The magnetic order is undecided, since the lowest states are too close to rank with confidence. DFT often gives a metal weak moments that the real one lacks, so this one's may not be real."]}, "run_times": {"this_property": ["r²SCAN single point with independent-particle optics (8 atoms, 640 k-points, 320-point k-mesh for the optics, 132 bands, k·p interpolation between the k-points, spin-polarised): 2.1 min on 4 vCPUs (AMD EPYC)."]}}